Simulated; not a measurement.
{"formula": "Ge5Te4S", "space_group": "Imm2", "property": "surface energy and band edges", "of": {"face": "(1 0 1)", "terminations": ["Ge, with 4 Ge at 0.19 Å beneath it as cut", "Te4S, with 4 Ge at 0.21 Å beneath it as cut"]}, "method": {"name": "r²SCAN+rVV10 on a slab", "program": "dft"}, "notes": ["The cut breaks 9.2 Ge–Te (2.77 to 3.20 Å) and 1.1 Ge–S (2.54 Å) bonds per nm², for the two new faces together.", "The slab's two sides differ, so its energy and stress are their means, and any pair of numbers is in the order of the terminations.", "The slab is bare and stoichiometric. A learned potential (PET-OMat) chose its cut.", "The values leave out spin–orbit coupling."], "caution": "Some of these results are doubtful; see the notes after them.", "structure": {"cell": {"a": 4.07, "b": 29.217, "c": 4.345}, "sites": [["Ge", "2a", 0, 0, 0], ["Ge", "4d", 0, 0.2, 0.0633], ["Ge", "4d", 0, 0.4055, 0.0676], ["Te", "4d", 0, 0.099, 0.1328], ["Te", "4d", 0, 0.3021, 0.1307], ["S", "2b", 0, 0.5, 0.1501]], "relaxed_in": "r²SCAN+rVV10", "starting_structure": "a calculated one from the Alexandria database", "slab": {"atoms": 60, "thickness_A": 17.8, "surface_cell": {"a": 5.95, "b": 14.91, "gamma": 101.5}}}, "values": {"mean_surface_energy_J_per_m2": null, "ionisation_energy_eV": null, "electron_affinity_eV": null}, "ground_state": {"method": "r²SCAN+rVV10", "program": "dft", "energy_above_hull_meV_per_atom": 73, "magnetic_order": "none"}, "notes_on_the_results": {"notes": ["As cut, the slab seems to have an electric field inside, from a polar cut or from charge that passes between its sides, and it wasn't relaxed. Another termination of this face needn't have one. Such a field tilts a slab's levels, and makes its energy depend on its thickness. So its figures are unreliable, and none is given as a value.", "The remaining notes are on the crystal's structure and ground state.", "In r²SCAN+rVV10, a gap as narrow as this crystal's is often half the real one, or less."], "on_the_method": {"known_error": "None applies, since it gives no value."}}, "run_times": {"this_property": ["The learned potential PET-OMat, first guess at the structure, which DFT may not use (10 atoms): 8 s on 4 vCPUs (Intel Xeon).", "The learned potential PET-OMat, screening and relaxations of candidate slabs, 5 runs (at most 128 atoms): from 59 s (1 face) to 4.4 min (14 faces) on 16 vCPUs (AMD EPYC), summing to 11 min.", "r²SCAN+rVV10 single point, 25 runs: from 11 s (10 atoms, 119 k-points) to 8.2 min (120 atoms, 20 k-points, cell with vacuum) on 16 vCPUs (AMD EPYC), summing to 42 min.", "r²SCAN+rVV10 single point, 5 runs (10 atoms): from 10 s (16 k-points, cell with vacuum) to 33 s (120 k-points) on 4 vCPUs (AMD EPYC), summing to 86 s.", "r²SCAN+rVV10 single point, 6 runs: from 12 s (10 atoms, 49 k-points, cell with vacuum) to 1.9 min (10 atoms, 120 k-points) on 4 vCPUs, summing to 5.7 min.", "r²SCAN+rVV10 relaxation in a fixed cell, 2 runs (10 atoms, 36 k-points, cell with vacuum): 27 s (8 steps) and 44 s (6 steps) on 4 vCPUs.", "r²SCAN+rVV10 relaxation in a fixed cell, 6 runs (cell with vacuum): from 12 s (10 atoms, 36 k-points, 6 steps) to 2.1 min (90 atoms, 6 k-points, 8 steps) on 16 vCPUs (AMD EPYC), summing to 4.8 min.", "r²SCAN+rVV10 single point with band energies, 4 runs (cell with vacuum): from 29 s (20 atoms, 49 k-points, bands at 39 k-points) to 3.4 min (90 atoms, 7 k-points, bands at 15 k-points) on 16 vCPUs (AMD EPYC), summing to 4.9 min.", "r²SCAN+rVV10 single point with band energies (10 atoms, 81 k-points, bands at 1 k-point): 13 s on 4 vCPUs (AMD EPYC).", "HSE06 single point with band energies (10 atoms, 81 k-points, bands at 6 k-points): 3.6 min on 16 vCPUs (Intel Xeon).", "HSE06 single point, 4 runs (cell with vacuum): from 18 s (10 atoms, 16 k-points) to 4.4 min (60 atoms, 4 k-points) on 16 vCPUs (AMD EPYC), summing to 5.5 min.", "Together these used 20 vCPU-hours.", "These runs were for 10 cuts of its faces together."]}}